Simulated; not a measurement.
{"formula": "Au5Sb", "space_group": "Cmmm", "property": "relaxed structure and formation energy", "method": {"name": "r²SCAN", "program": "our DFT code", "known_error": "On alloys and other crystals with few anions or none in our tests, it missed measured formation enthalpies by 0.05 eV per atom and volumes by 1.5% on average. Its competing phases and elements may have used any of our builds. Put on one zero, their energies agreed within 0.13 meV per atom in nine of ten, but about one magnetic run in fifty ended in another state."}, "notes": ["A learned potential took the relaxation's first steps, and DFT finished it. No distortion of lower symmetry was looked for, except any that an order of spins or orbitals brings, so the crystal may be unstable against one.", "The values with spin–orbit coupling rest on a further run, with no atom moved. All the others leave it out. In our tests on six compounds, our DFT code and VASP differed by 0.01 eV per atom on average in the coupling's effect on the formation energy.", "The hull is built from a list of measured and predicted phases of these elements, in the same method. Most of those were relaxed by a learned potential and then loosely by DFT, which in a few left the potential's cell as it was.", "In our tests the cohesive energies of 22 transition metals missed by 0.4 eV per atom on average, and a compound carries its elements' errors in proportion.", "The states at the Fermi level are averaged over about 0.1 eV.", "A label such as Au1 counts that element's sites, in the structure's order.", "The formation energy is relative to fcc Au and rhombohedral Sb."], "caution": "Some of these results are doubtful; see the notes after them.", "structure": {"cell": {"a": 4.321, "b": 12.687, "c": 4.112}, "sites": [["Au", "2a", 0, 0, 0], ["Au", "4i", 0, 0.3282, 0], ["Au", "4j", 0, 0.1686, 0.5], ["Sb", "2c", 0.5, 0, 0.5]], "relaxed_in": "r²SCAN", "before_relaxation": {"source": "a calculated one from the Alexandria database", "space_group": "Cmmm", "cell": {"a": 4.385, "b": 12.388, "c": 4.269}, "sites": [["Au", "2a", 0, 0, 0], ["Au", "4i", 0, 0.3292, 0], ["Au", "4j", 0, 0.1679, 0.5], ["Sb", "2c", 0.5, 0, 0.5]]}}, "values": {"formation_energy_eV_per_atom": 0.087, "energy_above_hull_meV_per_atom": 102, "cohesive_energy_eV_per_atom": 3.19, "band_gap_eV": 0.0, "states_at_fermi_level_per_eV_per_atom": 0.32, "unenhanced_sommerfeld_coefficient_mJ_per_K2_per_mol_of_atoms": 0.76, "density_g_per_cm3": 16.3, "volume_Å3_per_atom": 18.78, "magnetic_order": "none", "formation_energy_with_spin_orbit_eV_per_atom": 0.1, "band_gap_with_spin_orbit_eV": 0.0, "states_at_fermi_level_with_spin_orbit_per_eV_per_atom": 0.33, "dimensions_of_bonding": 3, "is_polar": false, "nearest_neighbours_Å": {"Au–Au": 2.89, "Au–Sb": 2.98}, "neighbours": {"Au1": "8 Au (4 at 2.97 and 4 at 3.07 Å) and 4 Sb at 2.98 Å [cuboctahedron]", "Au2": "10 Au at 2.89 to 3.07 Å and 2 Sb at 3.00 Å [cuboctahedron]", "Au3": "10 Au at 2.89 to 2.99 Å and 2 Sb at 3.04 Å [cuboctahedron]", "Sb": "12 Au (4 at 2.98, 4 at 3.00 and 4 at 3.04 Å) [cuboctahedron]"}, "lowest_mixture_of_other_formulas": [{"formula": "Au", "share_of_atoms": 0.75}, {"formula": "AuSb2", "space_group": "Pa-3", "share_of_atoms": 0.25, "formation_energy_eV_per_atom": -0.059, "structure_is_from": "the Materials Project"}], "energy_above_that_mixture_meV_per_atom": 102}, "notes_on_the_results": {"notes": ["Another structure of this formula, one from Alexandria in space group P-62m, lies 18 meV per atom below the crystal. That structure has a formation energy of 0.068 eV per atom and 18.8 Å³ per atom, and is listed with 6 atoms in its primitive cell. On its own mesh of k-points, that structure's gap is zero in r²SCAN.", "No lower state came from starting with parallel or opposed spins."]}, "run_times": {"relaxation_and_ground_state": ["The learned potential PET-MAD, first guess at the structure, which DFT may not use (6 atoms): 12 s on 4 vCPUs (AMD EPYC).", "Our DFT code, r²SCAN single point, 9 runs: from 8 s (6 atoms, 120 k-points, spin-polarised) to 30 s (12 atoms, 144 k-points, spin-polarised, light settings) on 4 vCPUs (AMD EPYC), summing to 2.3 min.", "Our DFT code, r²SCAN single point, 2 runs (12 atoms, 144 k-points, spin-polarised, light settings): 9 to 13 s each on 16 vCPUs (AMD EPYC).", "Our DFT code, r²SCAN relaxation (6 atoms, 336 k-points, 7 steps): 21 s on 4 vCPUs (AMD EPYC).", "Our DFT code, r²SCAN single point with band energies (6 atoms, 378 k-points, bands at 330 k-points): 7 s on 16 vCPUs (AMD EPYC).", "Our DFT code, r²SCAN single point with density of states (6 atoms, 192 k-points, 1,536-point k-mesh for the density of states): 12 s on 4 vCPUs (AMD EPYC).", "Our DFT code, r²SCAN+SOC single point with density of states (6 atoms, 192 k-points, 1,536-point k-mesh for the density of states): 20 s on 16 vCPUs (AMD EPYC).", "Together these used 25 vCPU-minutes."]}}